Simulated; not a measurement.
{"material": "amorphous SiO₂/largely crystalline HfO₂ with an oxide layer of 75% Gd and 25% Th", "family": "dipole layers between amorphous silica and largely crystalline hafnia", "design": {"dopant": "Gd", "codopant": "Th", "share": 25}, "added_cations_1e14_per_cm2": {"Gd": 5.44, "Th": 1.81}, "method": "Learned potentials made this structure. NEP89 quenched the two films, and PET-MAD relaxed them, and then, with every mass set to 25 u, melted the middle of the stack at 5000 K, held it at 3200 K for 4.5 ps, cooled it to 1400 K in 9 ps and then to 100 K, and relaxed it. r²SCAN in VASP at 420 eV (PAW, Γ point, dipole correction) then relaxed it for up to 12 steps, towards 0.12 eV/Å. Atoms tagged 0 stayed where the potentials put them, and those tagged 2 moved as one body. A threshold shift is the vacuum step of a blank, which is the same stack with a layer of HfO₂, less this stack's. The learned potential is poor for open 4f shells, so it melted Y in place of Gd, and only the DFT relaxation tells the two apart. There Gd is trivalent, with its 4f electrons held in the core, so their levels are left out of the gap. Our DFT code has no PAW file of Eu, Gd or Yb with 4f in the core, so VASP calculated these cells. The undoped ones are our DFT code's.", "check_against_measurements": "This method missed its check: for six elements, differences between mean shifts were 0.32 V off, where 0.25 was allowed and predicting no change gives 0.44. That supports a large change's direction, and not its size. The other quantities are unchecked. Measured with Gd alone, in other stacks: about −0.35 V from a cap of unknown dose, though +0.11 V without the gate's silicon overlayer (Caraveo-Frescas et al., Applied Physics Letters, 2012). No measured shift was compared for Th.", "limits": "There is no silicon channel, gate metal or fixed charge, and the layer was put at the interface by hand. The potentials have no explicit long-range electrostatics. PET-MAD's energies favour large dipoles more than r²SCAN's do, so it probably exaggerates differences between layers. The slab's free faces can set its gap. The melt's height is fixed by an assumed volume for each oxide, which the added thickness mostly repeats.", "note": "This is one small glass. Its step scatters from glass to glass by 0.6 to 1.2 V, depending on the layer, so only the mean of many is a prediction. A state's shares are of its weight inside VASP's PAW spheres, and another division would give other shares.", "zero_of_the_shifts": "The blank only adds HfO₂ to HfO₂, which should shift nothing, yet its vacuum step lies 0.26 ± 0.05 V from that of the stack with no layer, for an unknown cause. So the zero of these shifts is unsure by about that much, and those from the blank were mostly more negative than the measured ones.", "threshold_shift_of_all_cells_V": {"mean": -0.355, "standard_error": 0.073, "cells": 128, "mean_from_the_stack_with_no_layer": -0.09}, "r2SCAN": {"vacuum_step_hafnia_less_silica_eV": 1.502, "slab_gap_eV": 2.671, "highest_filled_state_shares": {"O": 0.95, "Si": 0.0, "Hf": 0.05, "Gd": 0.0, "Th": 0.0}, "lowest_empty_state_shares": {"O": 0.34, "Si": 0.17, "Hf": 0.01, "Gd": 0.48, "Th": 0.0}, "threshold_shift_V": -2.778, "largest_force_left_eV_per_angstrom": 0.107, "dopants": {"Gd": {"effective_coordination_number": 5.01, "oxygen_bond_angstrom": 2.263, "share_of_its_oxygens_on_Si": 0.45, "share_of_its_oxygens_on_Hf": 0.69}, "Th": {"effective_coordination_number": 5.5, "oxygen_bond_angstrom": 2.327, "share_of_its_oxygens_on_Si": 0.33, "share_of_its_oxygens_on_Hf": 0.67}}, "Si_O_Si_bridges": 39, "oxygens_on_one_Si": 18, "O_O_bonds": 0}, "structure_from_the_learned_potentials": {"cell_angstrom": [10.5, 10.5, 30.0], "elements": "O O O O O O Si O Si Si Si O O O O O Si Si Si O O O O O O Si Si Si O O O Si O O O O Si O O O O Si O O O O Si Si O O Si Si O O Si O O O O O Si Si Si Si O O O Si O O O Si O O Hf O O Hf Hf Hf O O O Hf O O O O Hf O O O Hf O O Hf O O O O Hf O Hf O O Hf O O O O O O Hf Hf Hf O Hf Hf O O O Hf Hf O Hf O O O Hf O Hf O O O O O O O O Hf Hf O O Hf O O Gd O O O Gd Gd Th Gd O O Gd O O O Th O O O Gd", "tags": "010001100100101110101101100111011110100001101111011100001100000110101010222211121121122122122121222111221222211122111111122211121211212121222211111111111111111111111", "positions_angstrom": [[2.609, 7.785, 8.466], [7.155, 8.228, 12.304], [5.663, 5.964, 8.683], [4.306, 8.141, 6.518], [8.296, 1.01, 6.355], [9.484, 8.496, 11.073], [1.168, 10.176, 14.059], [8.242, 5.737, 7.678], [5.286, 4.387, 8.617], [9.38, 2.474, 11.344], [10.488, 8.053, 6.632], [6.395, 3.799, 7.608], [9.49, 2.79, 12.932], [2.153, 3.563, 5.898], [3.947, 5.957, 11.182], [1.289, 9.833, 9.548], [9.455, 1.924, 14.338], [8.825, 5.439, 6.192], [1.213, 8.265, 9.275], [3.838, 4.085, 7.955], [3.801, 3.386, 12.24], [0.86, 9.503, 12.602], [0.274, 1.742, 6.188], [5.033, 3.829, 10.126], [4.867, 8.554, 14.211], [6.728, 1.001, 6.685], [0.624, 3.317, 6.432], [4.172, 9.818, 13.413], [7.629, 7.029, 9.976], [10.058, 1.0, 10.968], [6.477, 1.127, 8.313], [5.992, 0.077, 9.447], [5.188, 0.726, 16.485], [5.107, 0.726, 10.545], [4.084, 2.632, 14.928], [6.797, 8.0, 7.702], [1.055, 3.389, 9.519], [1.538, 8.068, 6.114], [9.853, 0.628, 8.382], [2.889, 5.972, 6.443], [6.051, 10.086, 6.261], [0.303, 8.13, 11.984], [1.513, 1.834, 9.455], [4.785, 4.361, 5.538], [5.28, 0.545, 13.383], [2.28, 4.232, 10.155], [3.654, 4.418, 10.978], [0.393, 0.681, 9.626], [9.567, 6.902, 5.894], [10.28, 3.562, 10.496], [5.34, 9.691, 17.016], [7.876, 8.38, 10.885], [9.976, 4.324, 5.862], [4.895, 9.647, 8.583], [7.15, 6.618, 8.495], [6.222, 2.207, 5.701], [0.135, 7.055, 13.136], [1.369, 7.6, 10.748], [7.487, 4.775, 5.429], [0.604, 3.731, 7.987], [3.409, 4.463, 6.421], [5.507, 8.925, 7.264], [6.265, 3.812, 5.987], [4.387, 3.722, 13.793], [0.68, 9.241, 15.28], [0.049, 7.833, 8.284], [0.321, 1.037, 14.208], [2.859, 7.511, 6.883], [7.862, 2.486, 10.88], [9.984, 9.557, 6.283], [6.0, 3.349, 13.56], [9.77, 0.587, 6.776], [8.834, 3.611, 22.557], [1.841, 8.862, 22.564], [7.084, 10.276, 23.042], [3.584, 1.216, 24.571], [10.275, 4.966, 20.818], [1.901, 1.653, 19.262], [2.99, 5.532, 18.972], [5.336, 2.363, 24.145], [3.917, 5.201, 14.051], [10.139, 5.294, 15.703], [3.589, 8.907, 24.522], [1.74, 8.871, 20.459], [6.443, 3.215, 16.239], [1.837, 6.14, 22.754], [7.087, 6.467, 24.566], [8.659, 7.798, 15.247], [7.085, 5.026, 23.041], [1.836, 3.612, 22.56], [0.164, 2.557, 19.093], [5.339, 3.609, 22.558], [3.585, 10.275, 23.046], [7.197, 4.825, 20.896], [8.835, 8.86, 22.56], [6.866, 8.032, 14.293], [0.087, 6.466, 24.569], [5.334, 0.888, 22.757], [7.086, 1.217, 24.567], [7.144, 9.942, 20.932], [0.129, 7.123, 15.188], [1.062, 5.278, 18.363], [8.835, 2.364, 24.142], [3.587, 3.658, 24.516], [3.69, 5.047, 20.864], [1.838, 7.611, 24.146], [1.836, 0.89, 22.756], [0.085, 1.218, 24.569], [3.588, 6.465, 24.567], [3.067, 3.46, 19.07], [8.216, 7.375, 19.34], [2.436, 7.527, 19.067], [0.086, 10.277, 23.045], [3.586, 5.026, 23.04], [8.285, 8.248, 17.379], [0.106, 10.218, 20.936], [5.42, 8.976, 20.4], [4.545, 3.212, 20.582], [5.797, 3.442, 19.096], [2.256, 1.839, 17.317], [0.031, 7.731, 20.408], [5.337, 7.612, 24.142], [1.836, 2.363, 24.144], [0.085, 8.908, 24.52], [6.587, 5.665, 19.172], [3.518, 1.566, 20.559], [3.595, 9.528, 20.921], [8.836, 0.887, 22.754], [10.037, 6.158, 19.251], [5.334, 8.86, 22.558], [6.106, 1.682, 14.947], [2.79, 10.347, 14.135], [5.337, 6.138, 22.752], [8.618, 4.737, 18.495], [7.083, 8.909, 24.517], [4.023, 8.776, 16.788], [7.086, 3.66, 24.518], [6.647, 9.07, 16.182], [0.083, 3.659, 24.516], [0.086, 5.027, 23.042], [8.836, 7.612, 24.145], [8.837, 6.139, 22.754], [1.723, 10.156, 18.912], [8.961, 9.146, 20.349], [2.933, 4.626, 16.685], [2.058, 7.107, 15.792], [1.862, 8.879, 17.185], [7.989, 1.181, 14.386], [3.802, 9.217, 11.964], [5.731, 9.672, 18.559], [4.277, 2.955, 17.231], [8.943, 3.378, 20.306], [4.155, 6.46, 15.83], [0.881, 3.615, 16.936], [4.766, 5.651, 18.008], [8.809, 9.797, 18.49], [4.021, 7.895, 10.484], [5.578, 7.108, 20.066], [7.184, 9.611, 10.034], [7.146, 6.467, 17.257], [7.967, 4.803, 15.995], [10.212, 7.584, 17.35], [6.436, 6.211, 14.681], [9.553, 2.839, 15.662], [5.949, 2.254, 11.659]]}, "structure_after_r2SCAN": {"cell_angstrom": [10.5, 10.5, 30.0], "elements": "O O O O O O Si O Si Si Si O O O O O Si Si Si O O O O O O Si Si Si O O O Si O O O O Si O O O O Si O O O O Si Si O O Si Si O O Si O O O O O Si Si Si Si O O O Si O O O Si O O Hf O O Hf Hf Hf O O O Hf O O O O Hf O O O Hf O O Hf O O O O Hf O Hf O O Hf O O O O O O Hf Hf Hf O Hf Hf O O O Hf Hf O Hf O O O Hf O Hf O O O O O O O O Hf Hf O O Hf O O Gd O O O Gd Gd Th Gd O O Gd O O O Th O O O Gd", "tags": "010001100100101110101101100111011110100001101111011100001100000110101010222211121121122122122121222111221222211122111111122211121211212121222211111111111111111111111", "positions_angstrom": [[2.609, 7.785, 8.466], [7.069, 8.253, 12.325], [5.663, 5.964, 8.683], [4.306, 8.141, 6.518], [8.296, 1.01, 6.355], [9.442, 8.547, 11.132], [1.091, 10.346, 14.087], [8.242, 5.737, 7.678], [5.286, 4.387, 8.617], [9.345, 2.518, 11.306], [10.488, 8.053, 6.632], [6.395, 3.799, 7.608], [9.422, 2.912, 12.871], [2.153, 3.563, 5.898], [3.936, 6.046, 11.102], [1.286, 9.846, 9.512], [9.381, 2.121, 14.324], [8.825, 5.439, 6.192], [1.213, 8.265, 9.293], [3.838, 4.085, 7.955], [3.76, 3.522, 12.268], [0.814, 9.63, 12.632], [0.274, 1.742, 6.188], [5.013, 3.856, 10.13], [4.829, 8.744, 14.289], [6.728, 1.001, 6.685], [0.624, 3.317, 6.432], [4.104, 9.995, 13.515], [7.638, 7.043, 9.973], [10.061, 1.052, 10.96], [6.477, 1.127, 8.313], [5.994, 0.089, 9.46], [5.142, 0.926, 16.528], [5.105, 0.706, 10.572], [4.073, 2.832, 14.953], [6.797, 8.0, 7.702], [1.056, 3.411, 9.523], [1.538, 8.068, 6.114], [9.853, 0.628, 8.382], [2.889, 5.972, 6.443], [6.051, 10.086, 6.261], [0.275, 8.228, 12.051], [1.516, 1.855, 9.439], [4.785, 4.361, 5.538], [5.216, 0.715, 13.444], [2.276, 4.27, 10.135], [3.642, 4.498, 10.971], [0.398, 0.699, 9.631], [9.567, 6.902, 5.894], [10.256, 3.598, 10.456], [5.263, 9.899, 17.091], [7.842, 8.381, 10.928], [9.976, 4.324, 5.862], [4.895, 9.647, 8.583], [7.15, 6.618, 8.495], [6.222, 2.207, 5.701], [0.104, 7.196, 13.24], [1.33, 7.674, 10.799], [7.487, 4.775, 5.429], [0.604, 3.731, 7.987], [3.409, 4.463, 6.421], [5.507, 8.925, 7.264], [6.265, 3.812, 5.987], [4.358, 3.926, 13.81], [0.583, 9.448, 15.323], [0.049, 7.833, 8.284], [0.228, 1.203, 14.179], [2.859, 7.511, 6.883], [7.834, 2.469, 10.808], [9.984, 9.557, 6.283], [5.967, 3.538, 13.57], [9.77, 0.587, 6.776], [8.679, 3.869, 22.66], [1.686, 9.12, 22.667], [6.929, 10.534, 23.145], [3.429, 1.474, 24.674], [10.14, 5.233, 20.912], [1.839, 1.938, 19.368], [2.898, 5.859, 19.174], [5.181, 2.621, 24.248], [3.913, 5.418, 14.033], [10.082, 5.533, 15.829], [3.434, 9.165, 24.625], [1.587, 9.165, 20.591], [6.404, 3.41, 16.302], [1.682, 6.398, 22.857], [6.932, 6.725, 24.67], [8.578, 7.988, 15.304], [6.93, 5.284, 23.144], [1.681, 3.87, 22.663], [0.121, 2.864, 19.151], [5.184, 3.867, 22.661], [3.43, 10.533, 23.149], [7.052, 5.102, 20.985], [8.68, 9.118, 22.664], [6.805, 8.19, 14.378], [-0.068, 6.724, 24.672], [5.179, 1.146, 22.86], [6.931, 1.475, 24.67], [6.998, 10.186, 21.036], [0.056, 7.353, 15.307], [1.02, 5.581, 18.467], [8.68, 2.622, 24.245], [3.432, 3.916, 24.619], [3.564, 5.337, 20.995], [1.683, 7.869, 24.25], [1.681, 1.148, 22.859], [-0.07, 1.476, 24.672], [3.433, 6.723, 24.67], [2.966, 3.784, 19.153], [8.119, 7.576, 19.426], [2.339, 7.835, 19.212], [-0.069, 10.535, 23.148], [3.431, 5.284, 23.144], [8.187, 8.464, 17.486], [-0.081, 10.45, 21.053], [5.262, 9.278, 20.521], [4.456, 3.514, 20.675], [5.699, 3.754, 19.185], [2.236, 2.04, 17.438], [-0.085, 7.986, 20.468], [5.182, 7.87, 24.246], [1.681, 2.621, 24.248], [-0.07, 9.166, 24.623], [6.459, 5.975, 19.287], [3.472, 1.86, 20.617], [3.439, 9.831, 21.037], [8.681, 1.145, 22.857], [9.954, 6.398, 19.342], [5.179, 9.118, 22.661], [6.04, 1.909, 15.026], [2.711, 10.534, 14.201], [5.182, 6.396, 22.855], [8.549, 4.99, 18.55], [6.928, 9.167, 24.62], [3.944, 8.988, 16.837], [6.931, 3.918, 24.622], [6.57, 9.252, 16.27], [-0.072, 3.917, 24.619], [-0.069, 5.285, 23.145], [8.682, 7.87, 24.248], [8.682, 6.397, 22.858], [1.58, 10.454, 19.064], [8.809, 9.347, 20.482], [2.871, 4.795, 16.609], [1.963, 7.332, 15.906], [1.778, 9.181, 17.303], [7.903, 1.394, 14.377], [3.7, 9.362, 12.081], [5.577, 9.918, 18.653], [4.221, 3.183, 17.328], [8.81, 3.61, 20.408], [4.04, 6.638, 15.91], [0.836, 3.871, 17.032], [4.603, 5.942, 18.129], [8.651, 9.989, 18.61], [4.053, 8.07, 10.591], [5.474, 7.416, 20.167], [7.168, 9.598, 10.029], [7.012, 6.711, 17.361], [7.921, 5.029, 16.154], [10.118, 7.842, 17.421], [6.363, 6.407, 14.812], [9.5, 3.078, 15.61], [5.937, 2.283, 11.74]]}, "run_times": ["melt and quench of 2 cells with the learned potential PET-MAD, 64 runs (165 atoms): 2,091 to 6,829 s each on 4 vCPUs (AMD EPYC, Intel Xeon).", "r²SCAN relaxation in VASP, 128 runs (165 atoms): 1,042 to 4,880 s each on 16 vCPUs (AMD EPYC, Intel Xeon).", "HSE06 single point in VASP, 4 runs (165 atoms): 1,781 to 2,546 s each on 16 vCPUs (AMD EPYC)."]}